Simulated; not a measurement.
{"formula": "ThCo5", "space_group": "P6/mmm", "property": "orbital make-up of the electronic states", "method": {"name": "r²SCAN, with Löwdin's projections of the states", "program": "our DFT code", "known_error": "In our tests on 61 crystals, our DFT code and VASP agreed within 0.05 eV on a centre and 1 point on a share nine times in ten, but another choice of orbitals often changes a share by 10 to 60% of itself, and typically moves a centre by 0.1 eV, or by 0.3 for an early metal's d and 0.7 for a metal's p."}, "notes": ["Our DFT code projects the states on free atoms' orbitals, made orthogonal by Löwdin's method, and our own script averages over energy, so counts and shares are approximate.", "A shell's centre is the mean energy of the middle 80% of its filled states, over all its element's atoms, and its marks are the means around their 10% and 90% points. Its count includes its share of the bonds, so a formally empty shell has one too.", "Energies are from the Fermi level, and states are counted down to −12 eV, or −17 for Th 6d. A shell may have gaps between its marks, so its centre is a mean and needn't be a level. Weight in a distant band can pull a mark far out, and the centre too.", "Densities of states are of both spins, and are converged to about 5%, except beside narrow peaks and in dips. Those at the Fermi level are averaged over about 0.1 eV, so beside a steep edge they take in its tail.", "The rest of the states lies in shells that aren't named, such as most elements' outer s, or in no orbital, as between the atoms. Most metals' empty p shells aren't projected on, so their neighbours' counts and shares take in part of that weight.", "The d shell of Th is wide enough to take in part of the neighbours' states, so its weight in the filled states and at the Fermi level can be too high.", "The f shell of Th is empty in the free atom, so its count is mixed in from other states, and its weight in the filled states and at the Fermi level depends much on the projection.", "These states are calculated without spin–orbit coupling, which would split Th 5f and Th 6d.", "The remaining notes are on the crystal's structure and ground state.", "A real form can lie above another if it is made at high pressure or temperature. DFT can also misrank two forms, as r²SCAN puts rutile above anatase, and hcp Co above bcc.", "r²SCAN puts the magnetic metals Cr, Fe and Co too low in energy beside many of their compounds, so one that has been made can seem unstable, most of all where that element is among its competing phases.", "r²SCAN can give a metal moments that are too large, or that the real one lacks, and can choose the wrong order."], "caution": "The crystal's structure or ground state is in some doubt; see the notes after the results.", "values": {"filled_shells": {"Th 6d": {"electrons_per_atom": 3.2, "centre_eV": -3.14, "lower_mark_eV": -5.5, "upper_mark_eV": -0.7}, "Th 5f": {"electrons_per_atom": 0.7, "centre_eV": -2.03, "lower_mark_eV": -4.0, "upper_mark_eV": -0.3}, "Co 3d": {"electrons_per_atom": 7.8, "centre_eV": -2.61, "lower_mark_eV": -4.4, "upper_mark_eV": -0.8}}, "states_at_the_fermi_level_per_eV_per_atom": 0.92, "mean_states_per_eV_per_atom_in_ranges_from_the_fermi_level": {"−1.5 to 0 eV": 1.05, "−0.3 to 0 eV": 1.22, "0 to 0.3 eV": 1.3, "0 to 1.5 eV": 1.09}, "shares_at_the_fermi_level_percent": {"Co 3d": 81, "Th 6d": 7, "Th 5f": 3, "the rest": 9}, "states_at_the_fermi_level_per_eV_per_atom_of_its_element": {"Th 6d": 0.41, "Th 5f": 0.19, "Co 3d": 0.89}}, "structure": {"cell": {"a": 4.953, "c": 3.992}, "sites": [["Th", "1a", 0, 0, 0], ["Co", "2c", "1/3", "2/3", 0], ["Co", "3g", 0.5, 0, 0.5]], "relaxed_in": "r²SCAN", "starting_structure": "a measured one from the Crystallography Open Database"}, "ground_state": {"method": "r²SCAN", "program": "our DFT code", "energy_above_hull_meV_per_atom": 39, "magnetic_order": "ferromagnetic"}, "notes_on_the_results": {"notes": ["Within 1.5 eV of the Fermi level the density of states, per eV and atom and averaged over about 0.1 eV, is highest (1.61) at −1.30 eV. Within 1.5 eV of the Fermi level it is lowest (0.53) at the upper end of that range.", "The remaining notes are on the crystal's structure and ground state.", "Another structure of this formula, one built by analogy with a form of LaCo₅, in space group Imma, lies 20 meV per atom below the crystal."]}, "run_times": {"this_property": ["Our DFT code, r²SCAN single point with density of states (6 atoms, 576 k-points, 3,825-point k-mesh for the density of states, spin-polarised): 23 s on 16 vCPUs (AMD EPYC)."]}}